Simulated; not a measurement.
{"formula": "Ta2V3B6", "space_group": "Cmmm", "property": "relaxed structure and formation energy", "method": {"name": "r²SCAN", "program": "dft", "known_error": "On alloys and other crystals with few anions or none in our tests, it missed measured formation enthalpies by 0.05 eV per atom and volumes by 1.5% on average. Its competing phases and elements may have used one too. Put on one zero, their energies agreed within 0.13 meV per atom in nine of ten, but about one magnetic run in fifty ended in another state."}, "notes": ["A learned potential took the relaxation's first steps, and DFT finished it. No distortion of lower symmetry was looked for, except any that an order of spins or orbitals brings, so the crystal may be unstable against one.", "The values with spin–orbit coupling rest on a further run, with no atom moved. All the others leave it out.", "The hull is built from a list of measured and predicted phases of these elements, in the same method. Most of those were relaxed by a learned potential and then loosely by DFT, which in a few left the potential's cell as it was.", "In our tests the cohesive energies of 22 transition metals missed by 0.4 eV per atom on average, and a compound carries its elements' errors in proportion.", "The states at the Fermi level are averaged over about 0.1 eV.", "A label such as V1 counts that element's sites, in the structure's order.", "The formation energy is relative to bcc Ta, bcc V and α-rhombohedral B.", "Our list of phases has no other structure of this formula, so none was compared."], "values": {"formation_energy_eV_per_atom": -0.831, "energy_above_hull_meV_per_atom": 51, "cohesive_energy_eV_per_atom": 6.93, "band_gap_eV": 0.0, "states_at_fermi_level_per_eV_per_atom": 0.33, "unenhanced_sommerfeld_coefficient_mJ_per_K2_per_mol_of_atoms": 0.77, "density_g_per_cm3": 9.18, "volume_Å3_per_atom": 9.53, "magnetic_order": "none", "formation_energy_with_spin_orbit_eV_per_atom": -0.831, "band_gap_with_spin_orbit_eV": 0.0, "states_at_fermi_level_with_spin_orbit_per_eV_per_atom": 0.33, "dimensions_of_bonding": 3, "is_polar": false, "nearest_neighbours_Å": {"B–B": 1.71, "V–B": 2.29, "Ta–B": 2.33}, "neighbours": {"Ta": "7 B (6 at 2.33 and 1 at 2.40 Å), 6 V (4 at 2.80 and 2 at 2.98 Å) and 4 Ta (2 at 3.04 and 2 at 3.16 Å)", "V1": "12 B (8 at 2.35 and 4 at 2.38 Å), 4 Ta at 2.98 Å and 4 V (2 at 3.04 and 2 at 3.16 Å)", "V2": "7 B (6 at 2.29 and 1 at 2.52 Å), 6 V (2 at 2.77, 2 at 3.04 and 2 at 3.16 Å) and 4 Ta at 2.80 Å", "B1": "2 B at 1.82 Å (113° apart), 6 V at 2.29 Å and 1 Ta at 2.40 Å", "B2": "2 B at 1.78 Å (117° apart), 4 Ta at 2.33 Å and 3 V (2 at 2.38 and 1 at 2.52 Å)", "B3": "3 B (1 at 1.71 and 2 at 1.78 Å), 2 Ta at 2.33 Å and 4 V at 2.35 Å"}, "lowest_mixture_of_other_formulas": [{"formula": "V3B4", "space_group": "P-4m2", "share_of_atoms": 0.636, "formation_energy_eV_per_atom": -0.882, "structure_is_from": "our own calculations"}, {"formula": "TaB", "space_group": "Cmcm", "share_of_atoms": 0.364, "formation_energy_eV_per_atom": -0.884, "structure_is_from": "the Materials Project"}], "energy_above_that_mixture_meV_per_atom": 51}, "structure": {"cell": {"a": 3.037, "b": 21.875, "c": 3.155}, "sites": [["Ta", "4i", 0, 0.3825, 0], ["V", "2a", 0, 0, 0], ["V", "4j", 0, 0.1969, 0.5], ["B", "4i", 0, 0.2729, 0], ["B", "4j", 0, 0.0816, 0.5], ["B", "4j", 0, 0.4609, 0.5]], "relaxed_in": "r²SCAN", "before_relaxation": {"source": "a calculated one from the Open Quantum Materials Database", "space_group": "Cmmm", "cell": {"a": 3.043, "b": 21.938, "c": 3.164}, "sites": [["Ta", "4i", 0, 0.3824, 0], ["V", "2a", 0, 0, 0], ["V", "4j", 0, 0.1971, 0.5], ["B", "4i", 0, 0.2726, 0], ["B", "4j", 0, 0.0814, 0.5], ["B", "4j", 0, 0.4609, 0.5]]}}, "notes_on_the_results": {"notes": ["The relaxed crystal is itself among the listed phases, one from OQMD.", "No lower state came from starting with parallel or opposed spins."]}, "run_times": {"relaxation_and_ground_state": ["The learned potential PET-OMat, first guess at the structure, which DFT may not use (11 atoms): 8 s on 4 vCPUs (AMD EPYC).", "r²SCAN single point, 4 runs (11 atoms): from 11 s (480 k-points, light settings) to 25 s (960 k-points) on 4 vCPUs (AMD EPYC), summing to 66 s.", "r²SCAN single point, 8 runs (spin-polarised, light settings): from 9 s (11 atoms, 495 k-points) to 25 s (22 atoms, 240 k-points) on 16 vCPUs (AMD EPYC), summing to 2.0 min.", "r²SCAN relaxation, 2 runs (11 atoms): 10 s (480 k-points, 6 steps) and 17 s (960 k-points, 3 steps) on 16 vCPUs (AMD EPYC).", "r²SCAN single point with band energies (11 atoms, 585 k-points, bands at 463 k-points): 15 s on 16 vCPUs (AMD EPYC).", "r²SCAN single point with density of states (11 atoms, 200 k-points, 1,600-point k-mesh for the density of states): 8 s on 16 vCPUs (Intel Xeon).", "r²SCAN+SOC single point with density of states (11 atoms, 200 k-points, 1,600-point k-mesh for the density of states): 21 s on 16 vCPUs (Intel Xeon).", "Together these used 57 vCPU-minutes."]}}